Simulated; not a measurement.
{"formula": "YPt2Ge2", "space_group": "P4/nmm", "property": "plasma frequency and Fermi velocity", "method": {"name": "r²SCAN", "program": "The DFT code and BoltzTraP2 26.3.1", "known_error": "In our tests on 28 metals, its plasma frequencies missed the measured ones by 13% in the median and were mostly too high, most of all in the magnets Fe and FeSn, at 1.7 and 2.6 times the measured."}, "notes": ["BoltzTraP2 interpolated the bands from 288 irreducible k-points. The sums over the Fermi surface are at 300 K, without spin–orbit coupling. The plasma frequency is Drude's, unscreened. All electrons are taken to have one mean free path λ, which isn't calculated. Correlations that make electrons heavier are left out."], "values": {"plasma_frequency_eV": 4.76, "rms_fermi_velocity_1e5_m_per_s": 5.53, "resistivity_times_mean_free_path_1e-16_ohm_m2": 12.8, "lowest_plasma_frequency_eV": 3.23, "highest_plasma_frequency_eV": 5.37, "resistivity_times_mean_free_path_along_best_axis_1e-16_ohm_m2": 10.2, "resistivity_times_mean_free_path_along_worst_axis_1e-16_ohm_m2": 25.6}, "structure": {"origin_choice": 2, "cell": {"a": 4.289, "c": 10.019}, "sites": [["Y", "2c", 0.25, 0.25, 0.2496], ["Pt", "2a", 0.75, 0.25, 0], ["Pt", "2c", 0.25, 0.25, 0.6258], ["Ge", "2b", 0.75, 0.25, 0.5], ["Ge", "2c", 0.25, 0.25, 0.8674]], "relaxed_in": "r²SCAN", "starting_structure": "a calculated one from the Open Quantum Materials Database"}, "ground_state": {"method": "r²SCAN", "program": "dft", "energy_above_hull_meV_per_atom": 16, "magnetic_order": "none"}, "notes_on_the_results": {"notes": ["The plasma frequency is 5.37 eV in the ab plane and 3.23 along c, with a root mean square of 4.76.", "The resistivity times λ is 10.2 × 10⁻¹⁶ Ω m² in the ab plane and 25.6 along c, with a harmonic mean of 12.8.", "The remaining notes are on the crystal's structure and ground state.", "The crystal lies 16 meV per atom above another structure of this formula, one built by analogy with a form of LaPt₂Ge₂, in space group P2_1/c."]}, "run_times": {"this_property": ["r²SCAN single point with band energies (10 atoms, 256 k-points, bands at 50 k-points): 15 s on 4 vCPUs (AMD EPYC).", "r²SCAN single point with band energies, 4 runs (10 atoms, 256 k-points): from 10 s (bands at 126 k-points) to 16 s (bands at 320 k-points) on 16 vCPUs (AMD EPYC), summing to 53 s.", "BoltzTraP2, band interpolation and Boltzmann transport, 3 runs (10 atoms, 6 bands): from 7 s (50 irreducible k-points) to 8 s (288 irreducible k-points) on 4 vCPUs (AMD EPYC), summing to 22 s.", "Together these used 17 vCPU-minutes."]}}